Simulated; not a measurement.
{"material": "amorphous SiO₂/largely crystalline HfO₂ with an oxide layer of 50% Tc and 50% Yb", "family": "dipole layers between amorphous silica and largely crystalline hafnia", "design": {"dopant": "Tc", "codopant": "Yb", "share": 50}, "added_cations_1e14_per_cm2": {"Tc": 3.63, "Yb": 3.63}, "method": "Learned potentials made this structure. NEP89 quenched the two films, and PET-MAD relaxed them, and then, with every mass set to 25 u, melted the middle of the stack at 5000 K, held it at 3200 K for 4.5 ps, cooled it to 1400 K in 9 ps and then to 100 K, and relaxed it. r²SCAN in VASP at 420 eV (PAW, Γ point, dipole correction) then relaxed it for up to 12 steps, towards 0.12 eV/Å. Atoms tagged 0 stayed where the potentials put them, and those tagged 2 moved as one body. A threshold shift is the vacuum step of a blank, which is the same stack with a layer of HfO₂, less this stack's. The learned potential is poor for open 4f shells, so it melted Lu in place of Yb, and only the DFT relaxation tells the two apart. There Yb is trivalent, with its 4f electrons held in the core, so their levels are left out of the gap. In trials with Tc alone, no chain of bonds joined the silica to the hafnia in 8 of 11 cells. The shift of such a cell is that of two separate faces with the oxide between them, and not of a bonded gate stack. Our DFT code has no PAW file of Eu, Gd or Yb with 4f in the core, so VASP calculated these cells. The undoped ones are our DFT code's.", "check_against_measurements": "This method missed its check: for six elements, differences between mean shifts were 0.32 V off, where 0.25 was allowed and predicting no change gives 0.44. That supports a large change's direction, and not its size. The other quantities are unchecked. No measured shift was compared for Tc. No measured shift was compared for Yb.", "limits": "There is no silicon channel, gate metal or fixed charge, and the layer was put at the interface by hand. The potentials have no explicit long-range electrostatics. PET-MAD's energies favour large dipoles more than r²SCAN's do, so it probably exaggerates differences between layers. The slab's free faces can set its gap. The melt's height is fixed by an assumed volume for each oxide, which the added thickness mostly repeats.", "note": "This is one small glass. Its step scatters from glass to glass by 0.6 to 1.2 V, depending on the layer, so only the mean of many is a prediction. A state's shares are of its weight inside VASP's PAW spheres, and another division would give other shares.", "zero_of_the_shifts": "The blank only adds HfO₂ to HfO₂, which should shift nothing, yet its vacuum step lies 0.26 ± 0.05 V from that of the stack with no layer, for an unknown cause. So the zero of these shifts is unsure by about that much, and those from the blank were mostly more negative than the measured ones.", "r2SCAN": {"vacuum_step_hafnia_less_silica_eV": -1.839, "slab_gap_eV": 1.534, "highest_filled_state_shares": {"O": 0.96, "Si": 0.01, "Hf": 0.0, "Tc": 0.0, "Yb": 0.03}, "lowest_empty_state_shares": {"O": 0.36, "Si": 0.0, "Hf": 0.01, "Tc": 0.6, "Yb": 0.03}, "threshold_shift_V": -0.16, "largest_force_left_eV_per_angstrom": 0.203, "dopants": {"Tc": {"effective_coordination_number": 3.9, "oxygen_bond_angstrom": 1.71, "share_of_its_oxygens_on_Si": 0.06, "share_of_its_oxygens_on_Hf": 0.25}, "Yb": {"effective_coordination_number": 4.9, "oxygen_bond_angstrom": 2.17, "share_of_its_oxygens_on_Si": 0.33, "share_of_its_oxygens_on_Hf": 0.48}}, "Si_O_Si_bridges": 44, "oxygens_on_one_Si": 8, "O_O_bonds": 0}, "HSE06_on_that_structure": {"slab_gap_eV": 2.625}, "structure_from_the_learned_potentials": {"cell_angstrom": [10.5, 10.5, 31.0], "elements": "O O O O Si O O Si O O O Si O O Si O O Si O O O O O O O O O O Si O Si O Si O O Si O Si O O O O Si O Si O O Si O O Si Si Si O O Si O O O O O Si Si O Si Si O Si Si Si O O O O O O O O O O O Hf Hf O Hf Hf O O O O O O O O O O O O O Hf O Hf O Hf O O O Hf O O O O Hf O O O O O Hf O Hf O Hf Hf Hf Hf Hf Hf Hf Hf O O O Hf Hf O O Hf O O O Hf O Hf O O Tc O O O O O O O O O O Tc O Yb O O Tc Yb Yb O O Tc O O O Yb", "tags": "1011110101001111001100110100100110001000100101010101011100000001010010011121111122212121112221212222221212111222111122121121111121221222222211121111111111111111111111111111", "positions_angstrom": [[0.889, 1.816, 10.068], [8.316, 8.392, 5.564], [4.001, 3.946, 11.856], [4.25, 2.001, 15.876], [9.902, 2.199, 10.62], [8.892, 6.069, 10.264], [6.318, 6.711, 5.386], [4.574, 2.384, 11.608], [1.421, 1.264, 5.64], [4.088, 1.563, 10.247], [6.534, 1.057, 6.065], [5.37, 5.598, 6.077], [6.267, 0.219, 10.57], [4.446, 5.185, 9.676], [7.829, 10.485, 10.811], [10.046, 1.922, 12.245], [9.181, 1.003, 5.706], [1.27, 0.757, 8.937], [8.069, 7.338, 12.472], [4.446, 5.416, 20.112], [0.269, 9.429, 5.84], [5.67, 9.144, 5.872], [8.53, 4.76, 12.557], [3.084, 7.459, 9.004], [2.613, 5.385, 7.681], [6.377, 5.671, 11.317], [7.86, 4.992, 8.242], [8.038, 2.604, 7.422], [5.243, 4.572, 10.944], [3.978, 0.631, 5.84], [2.709, 4.539, 6.296], [5.99, 3.093, 10.977], [1.467, 8.501, 12.733], [3.137, 3.019, 6.594], [5.168, 0.045, 8.138], [8.206, 8.943, 8.465], [1.474, 9.741, 9.499], [0.126, 0.5, 6.223], [1.202, 4.577, 5.704], [2.591, 0.856, 8.01], [4.347, 1.485, 12.894], [9.595, 8.329, 7.886], [6.825, 8.054, 6.147], [2.682, 9.217, 13.45], [2.78, 1.459, 6.509], [4.001, 9.469, 10.261], [8.992, 4.563, 5.902], [7.936, 6.048, 11.592], [10.44, 6.802, 5.912], [8.264, 10.442, 12.395], [10.389, 5.257, 6.385], [2.623, 8.674, 9.976], [3.793, 6.082, 8.521], [8.738, 1.173, 10.175], [9.551, 3.648, 10.031], [0.164, 0.065, 15.752], [3.939, 5.173, 5.409], [8.042, 10.459, 7.899], [7.034, 8.044, 7.776], [0.086, 0.824, 7.836], [4.993, 6.322, 7.478], [9.786, 8.22, 6.271], [7.77, 4.099, 6.892], [8.197, 9.076, 10.063], [9.235, 4.966, 9.111], [4.863, 0.223, 9.739], [6.305, 4.276, 6.234], [5.329, 0.082, 6.515], [9.713, 0.497, 12.965], [7.97, 1.132, 6.787], [10.423, 5.112, 8.019], [1.948, 8.015, 11.266], [6.0, 6.928, 16.382], [7.163, 7.148, 21.655], [5.74, 7.212, 25.56], [2.229, 9.079, 19.83], [7.541, 9.059, 20.06], [1.615, 0.634, 15.441], [7.216, 0.257, 21.873], [4.275, 3.663, 18.083], [8.502, 1.961, 23.798], [1.782, 8.958, 25.186], [4.369, 0.209, 24.087], [9.61, 0.615, 14.579], [9.616, 3.711, 24.087], [0.61, 5.45, 21.505], [5.781, 5.456, 23.604], [8.927, 6.142, 15.035], [9.912, 0.127, 21.94], [0.839, 6.868, 17.627], [8.182, 7.207, 25.612], [2.93, 0.208, 25.611], [3.253, 5.459, 23.799], [7.04, 5.676, 19.531], [0.489, 7.211, 25.558], [2.251, 1.933, 19.965], [5.74, 3.708, 25.562], [0.532, 8.957, 23.601], [2.93, 3.708, 25.614], [1.782, 5.458, 25.186], [8.181, 0.208, 25.611], [7.034, 8.958, 25.188], [6.411, 9.423, 17.638], [1.782, 1.956, 25.187], [4.645, 7.274, 21.908], [0.53, 5.459, 23.6], [4.761, 1.975, 19.978], [3.429, 3.579, 20.309], [1.875, 7.029, 21.263], [3.253, 1.96, 23.798], [8.504, 8.958, 23.797], [8.502, 5.46, 23.796], [8.498, 7.201, 20.064], [6.317, 1.753, 17.53], [7.13, 3.812, 21.558], [10.066, 9.012, 19.793], [8.181, 3.71, 25.614], [5.78, 1.95, 23.604], [5.984, 5.492, 21.487], [0.53, 1.95, 23.602], [6.119, 1.988, 21.5], [9.89, 3.696, 21.924], [7.033, 1.957, 25.188], [0.816, 8.916, 21.424], [3.532, 7.488, 20.075], [0.81, 1.96, 21.473], [3.407, 0.233, 20.309], [8.63, 0.265, 20.374], [4.367, 3.71, 24.091], [6.11, 8.993, 21.536], [2.93, 7.208, 25.612], [5.781, 8.956, 23.604], [4.654, 0.259, 21.953], [9.619, 0.21, 24.085], [7.033, 5.458, 25.189], [3.253, 8.959, 23.797], [0.49, 3.71, 25.556], [4.368, 7.21, 24.088], [5.74, 0.21, 25.56], [0.489, 0.209, 25.558], [2.021, 4.616, 16.541], [10.213, 8.634, 17.724], [0.662, 7.294, 13.388], [9.619, 7.209, 24.085], [8.64, 7.624, 18.031], [9.881, 7.28, 21.895], [6.208, 8.653, 16.171], [1.853, 4.789, 19.293], [4.886, 9.447, 15.39], [10.094, 0.137, 17.297], [4.625, 3.644, 21.965], [0.182, 9.698, 12.671], [7.454, 1.837, 19.923], [3.812, 0.565, 18.084], [10.357, 3.82, 14.551], [1.912, 3.817, 21.646], [1.918, 0.172, 21.743], [8.884, 4.568, 14.319], [9.982, 1.87, 20.007], [3.417, 0.343, 14.378], [7.68, 3.667, 15.072], [3.885, 7.022, 18.223], [4.663, 1.968, 17.527], [9.351, 8.081, 13.915], [5.351, 5.653, 18.093], [7.61, 8.903, 15.221], [10.074, 4.239, 17.625], [1.017, 5.127, 17.768], [9.807, 5.567, 19.967], [0.029, 8.891, 15.682], [4.774, 9.1, 20.032], [8.682, 3.636, 20.088]]}, "structure_after_r2SCAN": {"cell_angstrom": [10.5, 10.5, 31.0], "elements": "O O O O Si O O Si O O O Si O O Si O O Si O O O O O O O O O O Si O Si O Si O O Si O Si O O O O Si O Si O O Si O O Si Si Si O O Si O O O O O Si Si O Si Si O Si Si Si O O O O O O O O O O O Hf Hf O Hf Hf O O O O O O O O O O O O O Hf O Hf O Hf O O O Hf O O O O Hf O O O O O Hf O Hf O Hf Hf Hf Hf Hf Hf Hf Hf O O O Hf Hf O O Hf O O O Hf O Hf O O Tc O O O O O O O O O O Tc O Yb O O Tc Yb Yb O O Tc O O O Yb", "tags": "1011110101001111001100110100100110001000100101010101011100000001010010011121111122212121112221212222221212111222111122121121111121221222222211121111111111111111111111111111", "positions_angstrom": [[0.913, 1.836, 10.054], [8.316, 8.392, 5.564], [4.12, 3.998, 11.863], [4.331, 2.359, 15.875], [9.923, 2.221, 10.589], [8.921, 6.075, 10.275], [6.318, 6.711, 5.386], [4.718, 2.459, 11.561], [1.421, 1.264, 5.64], [4.17, 1.626, 10.235], [6.534, 1.057, 6.065], [5.37, 5.598, 6.077], [6.301, 0.234, 10.566], [4.49, 5.23, 9.682], [7.862, 10.493, 10.806], [10.055, 2.016, 12.212], [9.181, 1.003, 5.706], [1.27, 0.757, 8.937], [8.214, 7.41, 12.504], [4.614, 5.896, 20.083], [0.269, 9.429, 5.84], [5.67, 9.144, 5.872], [8.541, 4.839, 12.633], [3.083, 7.452, 9.049], [2.613, 5.385, 7.681], [6.425, 5.778, 11.361], [7.86, 4.992, 8.242], [8.038, 2.604, 7.422], [5.325, 4.66, 10.934], [3.978, 0.631, 5.84], [2.709, 4.539, 6.296], [6.1, 3.192, 10.894], [1.549, 8.658, 12.799], [3.137, 3.019, 6.594], [5.168, 0.045, 8.138], [8.206, 8.943, 8.465], [1.475, 9.744, 9.51], [0.126, 0.5, 6.223], [1.202, 4.577, 5.704], [2.591, 0.856, 8.01], [4.576, 1.571, 12.867], [9.595, 8.329, 7.886], [6.825, 8.054, 6.147], [2.74, 9.443, 13.483], [2.78, 1.459, 6.509], [4.008, 9.516, 10.252], [8.992, 4.563, 5.902], [7.996, 6.132, 11.616], [10.44, 6.802, 5.912], [8.304, 10.492, 12.389], [10.389, 5.257, 6.385], [2.64, 8.694, 9.999], [3.793, 6.082, 8.521], [8.786, 1.161, 10.159], [9.542, 3.654, 10.012], [0.202, 0.384, 15.711], [3.939, 5.173, 5.409], [8.042, 10.459, 7.899], [7.034, 8.044, 7.776], [0.086, 0.824, 7.836], [4.993, 6.322, 7.478], [9.786, 8.22, 6.271], [7.77, 4.099, 6.892], [8.212, 9.077, 10.067], [9.235, 4.966, 9.111], [4.895, 0.25, 9.734], [6.305, 4.276, 6.234], [5.329, 0.082, 6.515], [9.736, 0.604, 12.944], [7.97, 1.132, 6.787], [10.423, 5.112, 8.019], [2.016, 8.103, 11.352], [6.11, 7.199, 16.265], [7.327, 7.646, 21.636], [5.939, 7.735, 25.523], [2.414, 9.577, 19.826], [7.736, 9.555, 20.059], [1.655, 0.934, 15.373], [7.393, 0.775, 21.831], [4.467, 4.101, 18.023], [8.701, 2.483, 23.761], [1.981, 9.48, 25.149], [4.568, 0.732, 24.05], [9.621, 0.829, 14.539], [9.815, 4.233, 24.05], [0.776, 5.969, 21.504], [5.98, 5.978, 23.567], [9.016, 6.264, 15.065], [10.09, 0.641, 21.909], [1.053, 7.314, 17.642], [8.381, 7.729, 25.575], [3.129, 0.731, 25.574], [3.452, 5.982, 23.762], [7.222, 6.157, 19.537], [0.688, 7.733, 25.521], [2.431, 2.434, 19.98], [5.939, 4.231, 25.525], [0.731, 9.479, 23.564], [3.129, 4.231, 25.577], [1.981, 5.981, 25.149], [8.38, 0.73, 25.574], [7.233, 9.48, 25.151], [6.524, 9.652, 17.585], [1.981, 2.479, 25.15], [4.82, 7.774, 21.874], [0.729, 5.982, 23.563], [4.929, 2.473, 19.937], [3.61, 4.073, 20.278], [2.039, 7.509, 21.176], [3.452, 2.482, 23.761], [8.703, 9.48, 23.76], [8.701, 5.982, 23.759], [8.674, 7.696, 20.077], [6.42, 2.079, 17.496], [7.292, 4.318, 21.528], [10.244, 9.502, 19.789], [8.38, 4.232, 25.577], [5.979, 2.473, 23.567], [6.152, 5.988, 21.463], [0.729, 2.472, 23.565], [6.291, 2.494, 21.464], [10.073, 4.21, 21.904], [7.232, 2.479, 25.151], [0.996, 9.426, 21.395], [3.727, 8.001, 20.048], [0.982, 2.476, 21.444], [3.574, 0.731, 20.312], [8.802, 0.777, 20.348], [4.566, 4.232, 24.054], [6.301, 9.505, 21.512], [3.129, 7.731, 25.575], [5.98, 9.479, 23.567], [4.838, 0.786, 21.934], [9.818, 0.732, 24.048], [7.232, 5.981, 25.152], [3.452, 9.481, 23.76], [0.689, 4.233, 25.519], [4.567, 7.733, 24.05], [5.939, 0.732, 25.523], [0.688, 0.731, 25.521], [2.034, 5.076, 16.361], [10.393, 9.062, 17.748], [0.771, 7.474, 13.531], [9.818, 7.732, 24.048], [8.84, 8.041, 18.056], [10.064, 7.799, 21.884], [6.288, 8.929, 16.108], [2.069, 5.173, 19.114], [4.942, 9.721, 15.379], [10.174, 0.53, 17.264], [4.796, 4.147, 21.934], [0.231, 9.817, 12.694], [7.624, 2.348, 19.896], [3.912, 1.002, 18.11], [10.282, 3.832, 14.631], [2.079, 4.366, 21.563], [2.083, 0.677, 21.717], [8.872, 4.683, 14.393], [10.158, 2.379, 19.991], [3.486, 0.605, 14.372], [7.61, 3.893, 15.167], [4.144, 7.535, 18.215], [4.784, 2.374, 17.51], [9.433, 8.223, 13.985], [5.546, 6.094, 18.093], [7.671, 9.192, 15.143], [10.175, 4.729, 17.652], [1.155, 5.568, 17.682], [10.002, 6.076, 19.96], [0.084, 9.202, 15.705], [4.95, 9.615, 20.036], [8.855, 4.147, 20.064]]}, "run_times": ["melt and quench of 2 cells with the learned potential PET-MAD, 64 runs (172 atoms): 3,918 to 6,129 s each on 4 vCPUs (AMD EPYC).", "r²SCAN relaxation in VASP, 125 runs (172 atoms): 1,512 to 23,569 s each on 16 vCPUs (AMD EPYC, Intel Xeon).", "HSE06 single point in VASP, 4 runs (172 atoms): 1,584 to 2,868 s each on 16 vCPUs (AMD EPYC).", "r²SCAN relaxation in VASP, with no result as it passed its time limit, 2 runs: 24,004 s each on 16 vCPUs (AMD EPYC)."]}